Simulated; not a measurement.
{"formula": "C16H20FeN14S2", "space_group": "P-1", "property": "band gap under pressure", "method": {"name": "r²SCAN+rVV10, from cells of slightly less and more volume with the shape and atoms relaxed, at 0 K", "program": "dft", "known_error": "In our tests of r²SCAN on nine mostly stiff crystals without moments, the gap's dE/d ln V was on average 1.0 eV from the measured one and its dE/dP 7 meV per GPa, though a soft crystal's error per GPa can be many times that."}, "notes": ["Its molecules, chains or layers are only weakly bound to one another, so the modulus, and any slope per GPa, is rough.", "The remaining notes are on the crystal's structure and ground state.", "The gap in r²SCAN+rVV10 is typically 20 to 30% too narrow, by our tests."], "caution": "Some of these results are doubtful; see the notes after them.", "values": {"gap_slope_with_pressure_meV_per_GPa": -6.8, "gap_slope_with_log_volume_eV": 0.12, "least_direct_gap_slope_with_log_volume_eV": 0.09, "hydrostatic_bulk_modulus_GPa": 17.6}, "structure": {"cell": {"a": 7.714, "b": 8.412, "c": 9.504, "alpha": 76.1, "beta": 70.48, "gamma": 63.5}, "sites": [["Fe", "1a", 0, 0, 0], ["C", "2i", 0.1286, 0.31, 0.8893], ["C", "2i", 0.1574, 0.0232, 0.248], ["C", "2i", 0.1744, 0.1722, 0.7118], ["C", "2i", 0.2258, 0.5021, 0.4166], ["C", "2i", 0.3252, 0.6871, 0.8453], ["C", "2i", 0.3519, 0.3393, 0.5037], ["C", "2i", 0.354, 0.5569, 0.2701], ["C", "2i", 0.4479, 0.7889, 0.9538], ["N", "2i", 0.0831, 0.0327, 0.1547], ["N", "2i", 0.0997, 0.1746, 0.86], ["N", "2i", 0.2144, 0.391, 0.7681], ["N", "2i", 0.2426, 0.3013, 0.6563], ["N", "2i", 0.2717, 0.8144, 0.9305], ["N", "2i", 0.3962, 0.3464, 0.1103], ["N", "2i", 0.4774, 0.4095, 0.1786], ["H", "2i", 0.0915, 0.3448, 1.0008], ["H", "2i", 0.1173, 0.4712, 0.391], ["H", "2i", 0.1443, 0.6164, 0.4826], ["H", "2i", 0.1775, 0.0834, 0.6449], ["H", "2i", 0.2289, 0.6605, 0.8025], ["H", "2i", 0.2584, 0.6653, 0.2055], ["H", "2i", 0.4078, 0.2204, 0.4473], ["H", "2i", 0.4568, 0.6017, 0.288], ["H", "2i", 0.4817, 0.3539, 0.5122], ["H", "2i", 0.4587, 0.8694, 0.0206], ["S", "2i", 0.2678, 1.0018, 0.3738]], "relaxed_in": "r²SCAN+rVV10", "starting_structure": "a measured one from the Crystallography Open Database"}, "ground_state": {"method": "r²SCAN+rVV10", "program": "dft", "energy_above_hull_meV_per_atom": 214, "band_gap_eV": 2.71, "magnetic_order": "none"}, "notes_on_the_results": {"notes": ["With 2% less and more volume (steps of 0.02 in ln V), and the shape and atoms relaxed, the pressure changes by +0.38 and −0.32 GPa, which is a bulk modulus of 17.6 GPa. Each 1% of volume changes a by 0.57%, b by 0.42% and c by 0.11%, and the angles too.", "The r²SCAN+rVV10 gap changes by −2 meV when squeezed and by +3 meV when stretched, so dE/d ln V is 0.12 eV and dE/dP is −6.8 meV per GPa.", "The least direct gap changes by −1 meV when squeezed and by +2 meV when stretched, so its dE/d ln V is 0.09 eV and its dE/dP is −4.9 meV per GPa.", "A slope of under 1 eV in the volume is within the method's error, so even its sign is unsure.", "The remaining notes are on the crystal's structure and ground state.", "Its volume ends 9% smaller than in the measured structure from which it began. The calculation leaves out thermal and zero-point expansion.", "An atom of Fe has a shortest bond of 1.91 Å, against 2.11 in the starting structure. So it may have ended in a lower spin state than the real crystal's, and then the structure, moments and gap aren't the real one's."]}, "run_times": {"this_property": ["r²SCAN+rVV10 relaxation in a fixed cell, 11 runs (53 atoms, 80 k-points): from 27 s (1 step) to 1.9 min (9 steps) on 16 vCPUs (AMD EPYC), summing to 14 min.", "r²SCAN+rVV10 single point with band energies, 3 runs (53 atoms, 18 k-points, bands at 55 k-points): 19 to 20 s each on 16 vCPUs (AMD EPYC), summing to 58 s.", "Together these used 3.9 vCPU-hours."]}}